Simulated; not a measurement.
{"formula": "Na3RuH7", "space_group": "P4_2/mnm", "property": "elastic stiffness", "method": {"name": "r²SCAN, from the stresses under strains of about 1% with the atoms relaxed, at 0 K", "program": "dft", "known_error": "In our tests of r²SCAN on semiconductors and insulators without moments, the bulk modulus was typically 6% from the measured one (167 crystals), and the shear modulus 4%, mostly too high (57)."}, "notes": ["The constants are the independent ones, in Voigt's notation, with x along a and y in the plane of a and b.", "The first three moduli are a polycrystal's, as Hill's means of Reuss's and Voigt's bounds, and they give the sound speeds and the Debye temperature. The hydrostatic bulk modulus is a single crystal's, in the limit of zero pressure. The minimum conductivity is Cahill's estimate of what vibrations alone would carry in the same solid fully disordered, at high temperature, and isn't the crystal's.", "An elastically stable crystal can still have unstable vibrations.", "The remaining notes are on the crystal's structure and ground state.", "The gap in r²SCAN is typically 20 to 30% too narrow, by our tests."], "values": {"bulk_modulus_GPa": 30.7, "shear_modulus_GPa": 19.1, "young_modulus_GPa": 47.5, "poisson_ratio": 0.24, "elastically_stable": true, "elastic_constants_GPa": {"C11": 62.8, "C12": 13.2, "C13": 15.9, "C33": 61.0, "C44": 18.4, "C66": 13.6}, "density_g_per_cm3": 2.5, "hydrostatic_bulk_modulus_GPa": 30.7, "bulk_modulus_bounds_GPa": [30.7, 30.7], "shear_modulus_bounds_GPa": [18.7, 19.5], "universal_anisotropy_index": 0.21, "bulk_over_shear_modulus": 1.61, "young_moduli_along_x_y_z_GPa": [57.3, 57.3, 54.3], "linear_compressibilities_along_x_y_z_per_TPa": [10.9, 10.9, 10.7], "longitudinal_sound_speed_km_per_s": 4.74, "transverse_sound_speed_km_per_s": 2.77, "mean_sound_speed_km_per_s": 3.07, "debye_temperature_K": 415, "minimum_lattice_thermal_conductivity_W_per_m_K": 1.2}, "structure": {"cell": {"a": 9.477, "c": 5.244}, "sites": [["Na", "4f", 0.1158, 0.1158, 0], ["Na", "8i", 0.2003, 0.4663, 0], ["Ru", "4g", 0.2018, 0.7982, 0], ["H", "4g", 0.3248, 0.6752, 0], ["H", "8i", 0.0688, 0.6747, 0], ["H", "8j", 0.2577, 0.2577, 0.207], ["H", "8j", 0.3955, 0.3955, 0.3027]], "relaxed_in": "r²SCAN", "starting_structure": "a measured one, of the deuterated compound, from the Crystallography Open Database"}, "ground_state": {"method": "r²SCAN", "program": "dft", "energy_above_hull_meV_per_atom": 0, "magnetic_order": "none"}, "run_times": {"this_property": ["r²SCAN relaxation in a fixed cell for the elastic constants, 5 runs (44 atoms, 54 k-points): from 16 s (4 steps) to 32 s (5 steps) on 16 vCPUs (AMD EPYC), summing to 2.3 min."]}}